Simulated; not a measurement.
{"formula": "Ca2YNbO6", "space_group": "P2_1/c", "property": "lattice thermal conductivity", "of": {"temperature_K": 300}, "method": {"name": "the phonons' Boltzmann equation with three-phonon, four-phonon and isotope scattering, and wave-like tunnelling between branches, on forces from r²SCAN", "program": "Our DFT code, phono3py 4.13 and FourPhonon 1.3, with our own scripts for the force constants", "known_error": "In our test of r²SCAN near 300 K on 44 crystals that are bonded in three dimensions, it lay typically 13% above single crystals' measured values and 50% above polycrystals', and one in ten was off by a factor of 2."}, "notes": ["The crystal is taken as perfectly ordered, and any mixing of its elements on one kind of site, as in a solid solution, would usually lower the conductivity, and greatly if their masses differ widely.", "The conductivity is a mean over directions, for the perfect lattice as it is at 0 K, whether or not that survives to this temperature.", "The force constants were fitted to the forces in 70 randomly displaced supercells, with Born charges found by perturbation theory in our DFT code with r²SCAN.", "The strongest bonds set the cubic forces' share, which says little of a loosely held atom.", "The carriers' medians are weighted by the heat that each mode carries, and that of the free path needn't be the product of the other two. These medians follow whichever modes still carry the heat, so more scattering can raise them.", "Branches are counted from the lowest at each wavevector.", "The phonons' mesh has 315 wavevectors, and a listed mode's share of the heat is that of all its equivalent wavevectors together. The modes nearest Γ also stand for the longer waves that the mesh misses, so their shares, and those of the lowest frequencies, depend on the mesh. The four-phonon rates are sampled at random, so the lifetime and share of a mode that is scattered mostly that way can be far off.", "Tunnelling between branches is in the conductivity, and is left out of the shares of the heat and of the medians.", "An element's sites are numbered in the order in which the structure lists them.", "Wavevectors q are in the reciprocal axes of the conventional cell.", "The remaining notes are on the crystal's structure and ground state.", "In a wide-gap oxide of Ti, V, Nb, Ta, Mo or W, the gap in r²SCAN is typically 0 to 15% below the measured edge of absorption, by our tests."], "structure": {"cell": {"a": 5.582, "b": 5.817, "c": 9.787, "beta": 124.66}, "sites": [["Ca", "4e", 0.2618, 0.0546, 0.7465], ["Y", "2a", 0, 0, 0], ["Nb", "2d", 0.5, 0, 0.5], ["O", "4e", 0.1531, 0.0489, 0.2666], ["O", "4e", 0.2655, 0.6835, 0.0548], ["O", "4e", 0.3877, 0.2148, 0.0663]], "relaxed_in": "r²SCAN", "starting_structure": "a calculated one from the Materials Project"}, "values": {"conductivity_W_per_m_K": 2.7, "conductivity_by_axis_W_per_m_K": {"a": 2.6, "b": 2.6, "c": 2.7}, "principal_conductivities_W_per_m_K": [2.5, 2.6, 3.0], "isotopically_pure_conductivity_W_per_m_K": 2.7, "conductivity_in_100_nm_grains_W_per_m_K": 2.3, "frequency_below_which_heat_is_carried_in_100_nm_grains_cm-1": {"50%": 84, "90%": 272}, "percent_of_heat_by_the_lowest_three_branches_in_100_nm_grains": 57, "lattice_thermal_diffusivity_mm2_per_s": 1.1, "isochoric_heat_capacity_MJ_per_m3_K": 2.54, "heat_carriers": {"median_free_path_nm": 15, "median_speed_km_per_s": 3.5, "median_lifetime_ps": 3.9, "percent_of_heat_capacity_that_carries_half_the_heat": 0.51}, "frequency_below_which_heat_is_carried_cm-1": {"50%": 67, "90%": 249}, "percent_of_heat_by_frequency_cm-1": {"0 to 50": 26, "50 to 100": 40, "100 to 150": 11, "150 to 200": 7, "200 to 250": 5, "250 to 300": 4, "300 to 350": 2, "over 350": 5}, "percent_of_heat_by_branch": {"1": 22, "2": 21, "3": 22, "4": 2, "5": 2, "6": 1, "7 to 60": 29}, "modes_that_carry_the_most_heat": [{"branch": 3, "at": "q = (0, 0, 1/5)", "equivalent_wavevectors": 2, "frequency_cm-1": 63, "speed_km_per_s": 7.3, "lifetime_ps": 11, "percent_of_heat": 4.9}, {"branch": 3, "at": "q = (0, 1/7, 0)", "equivalent_wavevectors": 2, "frequency_cm-1": 63, "speed_km_per_s": 7.4, "lifetime_ps": 6.5, "percent_of_heat": 3.5}, {"branch": 1, "at": "q = (1/9, 0, 0)", "equivalent_wavevectors": 2, "frequency_cm-1": 32, "speed_km_per_s": 4.0, "lifetime_ps": 21, "percent_of_heat": 3.0}, {"branch": 3, "at": "q = (1/9, 0, 0)", "equivalent_wavevectors": 2, "frequency_cm-1": 56, "speed_km_per_s": 6.6, "lifetime_ps": 7.8, "percent_of_heat": 3.0}, {"branch": 1, "at": "q = (0, 1/7, 0)", "equivalent_wavevectors": 2, "frequency_cm-1": 33, "speed_km_per_s": 3.9, "lifetime_ps": 18, "percent_of_heat": 2.7}, {"branch": 3, "at": "q = (0, 1/7, 1/5)", "equivalent_wavevectors": 4, "frequency_cm-1": 86, "speed_km_per_s": 6.6, "lifetime_ps": 3.9, "percent_of_heat": 2.6}, {"branch": 3, "at": "q = (1/9, 0, −1/5)", "equivalent_wavevectors": 2, "frequency_cm-1": 55, "speed_km_per_s": 7.0, "lifetime_ps": 6.0, "percent_of_heat": 2.4}, {"branch": 1, "at": "q = (0, 0, 1/5)", "equivalent_wavevectors": 2, "frequency_cm-1": 30, "speed_km_per_s": 3.6, "lifetime_ps": 19, "percent_of_heat": 2.2}], "heat_capacity_weighted_anharmonic_linewidth_percent_of_frequency": 3.8, "cubic_forces_at_classical_thermal_displacements_percent_of_harmonic": 16, "four_phonon_percent_of_heat_carrying_phonons_scattering": 20, "tunnelling_percent_of_conductivity": 25}, "ground_state": {"method": "r²SCAN", "program": "our DFT code", "energy_above_hull_meV_per_atom": 10, "magnetic_order": "none"}, "notes_on_the_results": {"notes": ["The direction of the lowest principal value lies 20° from a.", "The conductivity would be 24% higher without four-phonon scattering, and unchanged in the relaxation-time approximation.", "Our own correction for the longest sound waves, which phono3py's mesh samples poorly, gives 14% of the conductivity.", "The grains' walls are taken to scatter every phonon. The conductivity in grains includes 0.69 W/(m K) of tunnelling, which was calculated again with the walls' scattering added to the modes' widths.", "Tunnelling isn't calculated again for the mean values without four-phonon scattering and with one isotope of each element, but is held at 0.69 W/(m K).", "By the fitted force constants, the lowest optical mode at Γ is 80 cm⁻¹, with 58% of its kinetic energy on O (36% on O2 and 19% on O3), 22% on Ca and 14% on Y; and the lowest mode of the waves that double the cell, at q = (1/2, 1/2, 1/2), is 56 cm⁻¹, with 40% of its kinetic energy on Ca, 36% on O (17% on O2 and 15% on O3) and 14% on Y. A mode can be low because its atoms are heavy, so these shares needn't show which atom is held most loosely.", "A separate calculation of its harmonic spectrum, by frozen waves, found no imaginary mode at its own wavevectors.", "The remaining notes are on the crystal's structure and ground state.", "An estimate puts this formula's other structure higher. It rests on a stored DFT result in VASP's r²SCAN, shifted by a fit to the scale of our DFT code's r²SCAN. Only the shift depends on a structure that a learned potential relaxed."]}, "run_times": {"this_property": ["Drawing of randomly displaced supercells: 2 s on 4 vCPUs (AMD EPYC).", "Our DFT code, r²SCAN single point, 74 runs: from 7 s (80 atoms, 4 k-points) to 24 s (100 atoms, 2×2×2 k-mesh) on 16 vCPUs, summing to 16 min.", "Our DFT code, r²SCAN DFPT permittivity and Born charges with their ground state (20 atoms, 36 k-points, further k-points of its own for the field's response): 4 s on one H100 GPU.", "phono3py and FourPhonon, phonon Boltzmann transport with three-phonon scattering and randomly sampled four-phonon processes, after a fit of force constants to given forces (20 atoms, 315 three-phonon q-points): 6.0 min on 16 vCPUs (AMD EPYC).", "Together these used 5.9 vCPU-hours and 4 s of an H100."]}}